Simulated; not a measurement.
{"formula": "Ca5AgZn4", "space_group": "P4/mmm", "property": "plasma frequency and Fermi velocity", "method": {"name": "r²SCAN", "program": "The DFT code and BoltzTraP2 26.3.1", "known_error": "In our tests on 28 metals, its plasma frequencies missed the measured ones by 13% in the median and were mostly too high, most of all in the magnets Fe and FeSn, at 1.7 and 2.6 times the measured."}, "notes": ["BoltzTraP2 interpolated the bands from 3672 irreducible k-points. The sums over the Fermi surface are at 300 K, without spin–orbit coupling. The plasma frequency is Drude's, unscreened. All electrons are taken to have one mean free path λ, which isn't calculated. Correlations that make electrons heavier are left out."], "values": {"plasma_frequency_eV": 5.64, "rms_fermi_velocity_1e5_m_per_s": 6.89, "resistivity_times_mean_free_path_1e-16_ohm_m2": 11.6, "lowest_plasma_frequency_eV": 5.42, "highest_plasma_frequency_eV": 5.75, "resistivity_times_mean_free_path_along_best_axis_1e-16_ohm_m2": 11.0, "resistivity_times_mean_free_path_along_worst_axis_1e-16_ohm_m2": 13.1}, "structure": {"cell": {"a": 3.658, "c": 18.327}, "sites": [["Ca", "1a", 0, 0, 0], ["Ca", "2g", 0, 0, 0.1987], ["Ca", "2g", 0, 0, 0.3975], ["Ag", "1d", 0.5, 0.5, 0.5], ["Zn", "2h", 0.5, 0.5, 0.0995], ["Zn", "2h", 0.5, 0.5, 0.2975]], "relaxed_in": "r²SCAN", "starting_structure": "a calculated one from the Alexandria database"}, "ground_state": {"method": "r²SCAN", "program": "dft", "energy_above_hull_meV_per_atom": 30, "magnetic_order": "none"}, "notes_on_the_results": {"notes": ["The plasma frequency is 5.75 eV in the ab plane and 5.42 along c, with a root mean square of 5.64. On their own k-mesh, these sums have 0.63 states per eV and atom at the Fermi level.", "The resistivity times λ is 11.0 × 10⁻¹⁶ Ω m² in the ab plane and 13.1 along c, with a harmonic mean of 11.6."]}, "run_times": {"this_property": ["r²SCAN single point with band energies (10 atoms, 256 k-points, bands at 45 k-points): 23 s on 4 vCPUs (AMD EPYC).", "r²SCAN single point with band energies, 12 runs (10 atoms, 256 k-points): from 13 s (bands at 108 k-points) to 35 s (bands at 1,368 k-points) on 16 vCPUs (AMD EPYC), summing to 4.0 min.", "BoltzTraP2, band interpolation and Boltzmann transport, 5 runs (10 atoms): from 17 s (10 bands, 45 irreducible k-points) to 38 s (11 bands, 1,368 irreducible k-points) on 4 vCPUs (AMD EPYC), summing to 1.9 min.", "BoltzTraP2, band interpolation and Boltzmann transport (10 atoms, 11 bands, 3,672 irreducible k-points): 73 s on 32 vCPUs (AMD EPYC).", "Together these used 1.9 vCPU-hours."]}}